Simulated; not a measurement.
{"formula": "PbAcO2F", "space_group": "P2_1/m", "property": "electric field gradients and quadrupole couplings", "method": {"name": "r²SCAN", "program": "dft", "known_error": "In our tests on 74 crystals, 83 quadrupole couplings of various elements lay typically 10% from the measured ones, and within 25% four times in five, though small ones can be far off."}, "notes": ["The gradients are for atoms at rest. Vzz is the tensor's principal value of largest size. A coupling is the size of eQVzz/h, for the isotope's tabulated quadrupole moment Q (Stone, IAEA, INDC(NDS)-0833, 2021). A site's number counts its element's sites in the structure's order.", "Spin–orbit coupling is left out, which can move the gradients at and beside Pb. In our tests it moved some heavy elements' by next to nothing, and Bi's in Bi₂Se₃ by over half.", "We haven't compared a gradient at Pb and Ac with measurement, so the known error doesn't cover it.", "The remaining notes are on the crystal's structure and ground state.", "The gap in r²SCAN is typically 20 to 30% too narrow, by our tests."], "values": {"sites": {"Pb": {"Vzz_1e21_V_per_m2": -19.8, "asymmetry": 0.23}, "Ac": {"Vzz_1e21_V_per_m2": 19.6, "asymmetry": 0.15}, "O1": {"Vzz_1e21_V_per_m2": 3.24, "asymmetry": 0.35, "Vzz_axis": "towards a neighbouring Pb", "isotope": "17O", "quadrupole_coupling_size_MHz": 2.01, "highest_NQR_line_MHz": 0.588}, "O2": {"Vzz_1e21_V_per_m2": -3.81, "asymmetry": 0.25, "Vzz_axis": "towards a neighbouring Ac", "isotope": "17O", "quadrupole_coupling_size_MHz": 2.36, "highest_NQR_line_MHz": 0.699}, "F": {"Vzz_1e21_V_per_m2": -0.46, "asymmetry": 0.09}}}, "structure": {"cell": {"a": 7.047, "b": 4.103, "c": 8.015, "beta": 111.72}, "sites": [["Pb", "2e", 0.2345, 0.25, 0.043], ["Ac", "2e", 0.7535, 0.25, 0.5531], ["O", "2e", 0.3846, 0.25, 0.3598], ["O", "2e", 0.8844, 0.25, 0.8843], ["F", "2e", 0.1393, 0.25, 0.5969]], "relaxed_in": "r²SCAN", "starting_structure": "a calculated one from the Alexandria database"}, "ground_state": {"method": "r²SCAN", "program": "dft", "energy_above_hull_meV_per_atom": 72, "magnetic_order": "none"}, "notes_on_the_results": {"notes": ["By Löwdin's projections, O1's p orbital along the axis of Vzz holds 1.58 electrons, and the two across it 1.66 each on average; O2's p orbital along the axis of Vzz holds 1.71 electrons, and the two across it 1.62 each on average. These counts move charge from anions to cations, so they compare only between sites with like neighbours, and to about 0.03 electron. In our tests an imbalance of under 0.2 electron followed the gradient poorly."]}, "run_times": {"this_property": ["r²SCAN single point with electric field gradients (10 atoms, 180 k-points): 41 s on 4 vCPUs (Intel Xeon).", "r²SCAN single point (10 atoms, 180 k-points): 59 s on 4 vCPUs (Intel Xeon).", "Together these used 6.7 vCPU-minutes."]}}